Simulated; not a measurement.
{"fragment": "CH3CH(CH3)CH3", "formula": "C4H10", "face": "β-Mo₂N(001)", "about": "Part of a network of reactions for the thermal atomic layer deposition of Mo2N on itself. The slab was cut from the crystal at rev-vdW-DF2's lattice (a = 4.244, c = 7.987 Å), and is 10.3 Å thick, with its lowest 67% of atoms held and Mo and N outermost. In rev-vdW-DF2 it had the lowest surface energy of 12 endings with the film's own formula, of 8 low-index faces that aren't polar, each in its smallest cell. In rev-vdW-DF2's tests of this slab with Cl, CO and an adatom, a finer k-mesh than the energies' moved an energy of adsorption by up to 0.03 eV (1.3%), a wider cell (where the site was the same) by 0.01 eV (0.4%), and more held layers by 0.01 eV (0.6%), where the percentages are of those energies' mean size. In rev-vdW-DF2 3.5% of the bulk crystal's phonon modes are imaginary, down to 125i cm⁻¹, so it may distort, though this slab didn't. By that functional's static energies this ending would take up more N wherever the film is stable, so a lone fragment here binds to a face that would probably be partly covered. Vibrations are taken on a rigid slab, so by the reduced mass the stretch of a bond to one of its N, other than H's, can be a quarter or more too low. The film is taken to be this form of the crystal, though it may grow in another, or be amorphous.", "method": "Plane-wave PAW DFT. rev-vdW-DF2 made the structures and vibrations, from starts that learned potentials proposed, and r²SCAN+rVV10, optB88-vdW and RPBE are single points on those structures. optB88-vdW is close kin to rev-vdW-DF2, so their agreement shows little, and RPBE has no dispersion, so it binds large fragments too weakly. A star marks what is adsorbed. Each fragment is alone in its cell on a clean face, where a film that grows is crowded and rough. Energies are electronic, with no zero-point energy unless they say so. The slab is Mo72N36, with its lowest 72 atoms held, in a cell of 1.08 nm² by 27.5 Å, with a dipole correction. Its k-mesh is 2×2 shifted for structures and 3×3 shifted for energies, which are extrapolated from a Gaussian smearing of 0.2 eV. Each energy had a search for lower electronic states. rev-vdW-DF2's also tested for a magnet, and the other methods have spin only where it found one. Free molecules and solids were relaxed in rev-vdW-DF2 too, in cells and meshes of their own, and each method has one cutoff for them and the slab. Atoms count as bonded within 1.22 times the sum of their covalent radii plus 0.1 Å, and hollows of different stacking aren't told apart. Wavenumbers are with the slab held still, so by the reduced mass the stretch of a bond to one of its atoms is too low, by up to about half where that atom is much the lighter.", "search": "The learned potential PET-MAD relaxed 112 starts, which were made by docking it at random sites. It then tried 64 changes to the lowest. Another learned potential relaxed 144 more starts. DFT relaxed 5 of the proposed structures.", "known_errors": ["Against 9 binding energies of H, O and small molecules on Ru, Rh and Ir, derived from measurements, the mean absolute error was 0.33 eV (29% of the mean size) in rev-vdW-DF2, 0.49 (43%) in r²SCAN+rVV10, 0.33 (29%) in optB88-vdW and 0.29 (25%) in RPBE. In rev-vdW-DF2, all of them were too strong. RPBE's error is mostly that of NH₃ and two alkanes, which it binds too weakly or not at all. In rev-vdW-DF2, 7 differences between them of over 0.2 eV (0.61 on average) were 25% off, and 100% had the right sign. So rev-vdW-DF2 missed our pass mark (0.2 eV and 25%, with differences under 50% off and 85% right in sign). Trends between faces are barely tested. No measured case had a halogen, a precursor or a large ligand, or was on Mo or a compound.", "A random 75 early fragments were searched again, about three times as hard and from another seed. In rev-vdW-DF2 that found a state over 0.1 eV lower (3% of a mean formation energy) in 6 of them, by at most 0.8 eV. The larger ones among them had had about 50 to 65 starts on PET-MAD, where later ones have 112."], "adsorption_energy_eV": {"reaction": "CH3CH(CH3)CH3(g) → CH3CH(CH3)CH3*", "rev-vdW-DF2": -0.54, "r²SCAN+rVV10": -0.67, "optB88-vdW": -0.63, "RPBE": 0.28, "range": "0.95 eV, 179% of their mean size (0.13 eV without RPBE)", "signs": "differ, but only by RPBE's"}, "formation_energy_eV": {"reaction": "4 CH4(g) → CH3CH(CH3)CH3* + 3 H2(g)", "rev-vdW-DF2": 1.36, "r²SCAN+rVV10": 1.49, "optB88-vdW": 1.27, "RPBE": 2.65, "range": "1.38 eV, 82% of their mean size (0.22 eV without RPBE)", "signs": "agree"}, "desorption": {"about": "Whole, by detailed balance with an ideal gas, assuming that every collision sticks with no barrier, on 15 sites a nm². It may react sooner. The adsorbate's atoms vibrate harmonically on a rigid slab, with imaginary modes and those under 50 cm⁻¹ raised to that, which understates the entropy of what is loosely bound.", "°C": [200, 300, 400], "rev-vdW-DF2_zero_point_change_on_adsorbing_eV": -0.02, "free_energy_of_adsorption_at_10_Pa_eV": {"rev-vdW-DF2": [0.57, 0.8, 1.02], "r²SCAN+rVV10": [0.44, 0.67, 0.89], "optB88-vdW": [0.48, 0.71, 0.93]}, "log10_rate_constant_per_s": {"rev-vdW-DF2": [10.1, 11.0, 11.6], "r²SCAN+rVV10": [8.8, 9.9, 10.6], "optB88-vdW": [9.1, 10.2, 10.9], "range": [1.3, 1.1, 1.0]}, "unbound_at_this_structure_or_too_weakly_bound_for_a_rate_in": ["RPBE"]}, "in_rev-vdW-DF2": {"bonded": "H to 1 Mo", "bonds_to_the_slab_Å": {"H6–Mo(s)": [2.16]}, "own_bonds_Å": {"C1–C5": 1.52, "C5–C7": 1.52, "C5–C11": 1.53}, "bader_charge_e": -0.05, "bader_charges_e": {"C1": 0.01, "C5": 0.09, "C7": 0.01, "C11": 0.03}, "work_function_eV": {"clean": 4.15, "with_it": 3.68}, "d_band_centre_of_the_bonded_atoms_when_clean_eV": -0.25, "largest_move_of_a_slab_atom_Å": 0.02, "wavenumbers_cm-1": "34 43 56 92 96 110 226 263 268 359 364 434 783 868 869 927 949 954 1122 1124 1162 1238 1246 1330 1338 1368 1415 1424 1427 1438 1446 1455 2625 2857 2862 2932 2956 2961 2995 3003 3004 3006", "structure_Å": "C1 0.00 0.00 3.02; H2 0.61 0.60 2.31; H3 -1.06 0.22 2.83; H4 0.25 0.34 4.03; C5 0.30 -1.49 2.86; H6 0.01 -1.78 1.81; C7 1.78 -1.79 3.03; H8 2.00 -2.86 2.86; H9 2.12 -1.54 4.05; H10 2.39 -1.19 2.33; C11 -0.57 -2.35 3.77; H12 -1.64 -2.16 3.59; H13 -0.36 -2.13 4.83; H14 -0.38 -3.42 3.60; Mo(s) -0.09 -1.89 -0.35"}, "run_times": ["a search for a fragment's poses with the learned potential PET-MAD (122 atoms): 679 s on 16 vCPUs (AMD EPYC).", "relaxations with a learned potential, and not DFT (122 atoms): 24 s on one shared H100.", "rev-vdW-DF2 relaxation of a slab, 6 runs (108 to 122 atoms): 56 to 551 s each on 16 vCPUs (AMD EPYC, Intel Xeon).", "rev-vdW-DF2 single point on a slab, with a search for lower electronic states, 3 runs (108 to 122 atoms): 31 to 1,487 s each on 16 vCPUs (AMD EPYC, Intel Xeon).", "r²SCAN+rVV10 single point on a slab, with a search for lower electronic states, 2 runs (108 to 122 atoms): 227 to 247 s each on 16 vCPUs (AMD EPYC).", "optB88-vdW single point on a slab, with a search for lower electronic states, 2 runs (108 to 122 atoms): 83 to 95 s each on 16 vCPUs (AMD EPYC, Intel Xeon).", "RPBE single point on a slab, with a search for lower electronic states, 2 runs (108 to 122 atoms): 122 to 237 s each on 16 vCPUs (Intel Xeon).", "rev-vdW-DF2 force constants of an adsorbate by finite differences in the DFT code, 3 runs (122 atoms): 652 to 987 s each on 16 vCPUs (AMD EPYC, Intel Xeon)."]}